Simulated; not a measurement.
{"formula": "Mg2ScCr3S8", "space_group": "R-3m", "property": "surface energy and band edges", "of": {"face": "(1 0 -1 4)", "terminations": ["Mg2Cr2S4, with 2 S at 1.63 Å beneath it as cut", "2 S, with ScCr at 0.20 Å beneath it as cut"]}, "method": {"name": "r²SCAN on a slab, with HSE06 for the band edges that are marked so", "program": "dft"}, "notes": ["The cut breaks 8.0 Cr–S (2.43 to 2.45 Å), 2.7 Mg–S (2.42 to 2.47 Å) and 2.7 Sc–S (2.55 Å) bonds per nm², for the two new faces together.", "The slab's two sides differ, so its energy and stress are their means, and any pair of numbers is in the order of the terminations.", "The slab is bare and stoichiometric. A learned potential (PET-OMat) chose its cut and starting positions, from which r²SCAN relaxed it, with its middle held.", "The remaining notes are on the crystal's structure and ground state.", "r²SCAN can choose the wrong magnetic order, or give one to a crystal that really has none."], "caution": "Some of these results are doubtful; see the notes after them.", "values": {"mean_surface_energy_J_per_m2": null, "ionisation_energy_eV": null, "electron_affinity_eV": null}, "structure": {"cell": {"a": 7.28, "c": 17.864}, "sites": [["Mg", "6c", 0, 0, 0.3756], ["Sc", "3a", 0, 0, 0], ["Cr", "9d", 0.5, 0, 0.5], ["S", "6c", 0, 0, 0.2374], ["S", "18h", 0.1549, 0.8451, 0.0919]], "relaxed_in": "r²SCAN", "starting_structure": "a calculated one from the Materials Project", "slab": {"atoms": 140, "thickness_A": 18.2, "surface_cell": {"a": 7.28, "b": 20.6, "gamma": 90.0}}}, "ground_state": {"method": "r²SCAN", "program": "dft", "energy_above_hull_meV_per_atom": 21, "magnetic_order": "antiferromagnetic"}, "notes_on_the_results": {"notes": ["The slab, or the cell that it's set against, may not have kept the crystal's state of spins and orbitals, since the slab has under a quarter of that cell's gap. So its figures are unreliable, and none is given as a value.", "The remaining notes are on the crystal's structure and ground state.", "Without a U, the gap in r²SCAN of a compound with moments on an open d shell can be several times too narrow."], "on_the_method": {"known_error": "None applies, since it gives no value."}}, "run_times": {"this_property": ["The learned potential PET-OMat, first guess at the structure, which DFT may not use (28 atoms): 11 s on 4 vCPUs (AMD EPYC).", "The learned potential PET-OMat, screening and relaxations of candidate slabs, 4 runs: from 1.8 min (at most 96 atoms, 1 face) to 6.5 min (at most 200 atoms, 6 faces) on 16 vCPUs, summing to 15 min.", "r²SCAN single point, 19 runs (spin-polarised): from 26 s (56 atoms, 18 k-points) to 12 min (84 atoms, 32 k-points, cell with vacuum) on 16 vCPUs, summing to 58 min.", "r²SCAN single point, 2 runs (28 atoms, spin-polarised): 31 s (21 k-points) and 43 s (30 k-points) on 4 vCPUs (AMD EPYC).", "r²SCAN single point (140 atoms, 24 k-points, spin-polarised, cell with vacuum): 6.7 min on 32 vCPUs (Intel Xeon).", "r²SCAN relaxation in a fixed cell, 6 runs (spin-polarised, cell with vacuum): from 61 s (56 atoms, 6 k-points, 6 steps) to 4.3 min (112 atoms, 6 k-points, 6 steps) on 16 vCPUs (AMD EPYC), summing to 14 min.", "r²SCAN relaxation in a fixed cell (140 atoms, 10 k-points, spin-polarised, cell with vacuum, 6 steps): 4.9 min on 32 vCPUs (AMD EPYC).", "r²SCAN single point with band energies, 3 runs (spin-polarised, cell with vacuum): from 3.5 min (84 atoms, 6 k-points, bands at 17 k-points) to 11 min (140 atoms, 24 k-points, bands at 10 k-points) on 16 vCPUs (AMD EPYC), summing to 20 min.", "r²SCAN single point with band energies (28 atoms, 16 k-points, bands at 1 k-point, spin-polarised): 19 s on 4 vCPUs (AMD EPYC).", "HSE06 single point with band energies (28 atoms, 16 k-points, bands at 2 k-points, spin-polarised): 83 s on 16 vCPUs (AMD EPYC).", "HSE06 single point, 3 runs (spin-polarised, cell with vacuum): from 3.0 min (56 atoms, 2 k-points) to 9.2 min (84 atoms, 3 k-points) on 16 vCPUs, summing to 18 min.", "Together these used 40 vCPU-hours.", "These runs were for 5 cuts of its faces together."]}}